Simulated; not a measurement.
{"formula": "C6H8BKN4", "space_group": "Cmc2_1", "property": "effective masses", "method": {"name": "r²SCAN+rVV10 without spin–orbit coupling or phonons, as the bare bands' conductivity masses, averaged over each edge's carriers at 300 K", "program": "The DFT code and BoltzTraP2 26.3.1", "known_error": "We have no test on bands as narrow as its holes', whose masses depend strongly on the functional, and whose real carriers often hop as small polarons, while in our tests the electrons' masses of 12 semiconductors were 8% off HSE06's."}, "notes": ["The layers lie in the bc plane.", "A carrier's mass is the harmonic mean over directions.", "The distance to the next band is the least at one k-point, among the states within 0.1 eV of the edge.", "A density-of-states mass gives the effective density of states at 300 K, and can lie under the conductivity mass where a band isn't parabolic.", "Coordinates of k are in the reciprocal axes of the conventional cell.", "The remaining notes are on the crystal's structure and ground state.", "The gap in r²SCAN+rVV10 is typically 20 to 30% too narrow, by our tests."], "structure": {"cell": {"a": 16.844, "b": 5.745, "c": 8.62}, "sites": [["K", "4a", 0, 0.0418, -0.0046], ["B", "4a", 0, 0.4872, 0.2285], ["C", "8b", 0.1271, 0.434, 0.8969], ["C", "8b", 0.161, 0.1023, 0.7881], ["C", "8b", 0.1828, 0.2571, 0.9065], ["N", "8b", 0.0759, 0.3821, 0.7812], ["N", "8b", 0.0966, 0.1778, 0.7126], ["H", "4a", 0, 0.2953, 0.2868], ["H", "4a", 0, 0.4811, 0.0885], ["H", "8b", 0.12, 0.4101, 0.4655], ["H", "8b", 0.189, 0.059, 0.2539], ["H", "8b", 0.2322, 0.2453, 0.9856]], "relaxed_in": "r²SCAN+rVV10", "starting_structure": "a measured one from the Crystallography Open Database"}, "values": {"electron_mass_mₑ": 2.1, "electron_masses_by_direction_mₑ": {"along b": 1.3, "along a": 2.2, "along c": 4.2}, "electron_mass_within_layers_mₑ": 2.0, "electron_density_of_states_mass_mₑ": 2.2, "effective_density_of_conduction_states_at_300_K_per_cm3": 8.4e+19, "conduction_bottom_at": "zone-boundary point k = (1, 0, 0)", "distance_to_the_next_conduction_band_eV": 0.07, "hole_mass_mₑ": 18, "hole_masses_by_direction_mₑ": {"along c": 13, "along a": 20, "along b": 29}, "hole_mass_within_layers_mₑ": 18, "hole_density_of_states_mass_mₑ": 15, "effective_density_of_valence_states_at_300_K_per_cm3": 1.5e+21, "valence_top_at": "Γ", "distance_to_the_next_valence_band_eV": 0.0}, "ground_state": {"method": "r²SCAN+rVV10", "program": "dft", "energy_above_hull_meV_per_atom": 253, "magnetic_order": "none"}, "notes_on_the_results": {"notes": ["The remaining notes are on the crystal's structure and ground state.", "Its volume ends 5% smaller than in the measured structure from which it began. The calculation leaves out thermal and zero-point expansion."]}, "run_times": {"this_property": ["r²SCAN+rVV10 single point with band energies, 5 runs (40 atoms, 24 k-points): from 15 s (bands at 34 k-points) to 75 s (bands at 320 k-points) on 16 vCPUs, summing to 3.6 min.", "BoltzTraP2, band interpolation and Boltzmann transport (40 atoms, 11 bands, 401 irreducible k-points): 4 s on 4 vCPUs (Intel Xeon).", "Together these used 58 vCPU-minutes."]}}